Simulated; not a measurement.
{"material": "Ti₂Pd₃ on c-BN(110)", "family": "contacts to nitride semiconductors", "design": {"semiconductor": "c-BN", "face": "(110)", "contact": "Ti2Pd3"}, "name": "Ti₂Pd₃ on c-BN(110)", "semiconductor": "c-BN", "semiconductor_face": "(110)", "contact": "Ti2Pd3", "contact_structure": "relaxed from COD 1522188", "contact_space_group": "Cmcm", "spin": "none, so any magnetic order is left out", "terminating_element": null, "segregated_element": null, "method": "Periodic cells of alternating semiconductor and contact, each with two interfaces and its own orientation of the contact, which takes the strain. The learned potential PET-MAD chose each cell's endings and arrangement. Our DFT code then relaxed all but the semiconductor's middle in r²SCAN (PAW, 480 eV). A barrier joins r²SCAN's Fermi level to the bulk's HSE06 band edges through the electrostatic potential in that middle, with spin–orbit coupling in the valence edge. It and the interface energy are means of the cell's two interfaces. The interface energy is against the bulk semiconductor and the strained contact, whose strain energy is the learned potential's, at the chemical potentials given, which are in the middle of any range that is left free, and against the pure element for any added atoms. That with no reservoir has each cell at the potentials that favour it least, of those that the two crystals allow. A relaxation has settled once its forces are under 0.12 eV/Å and the next step promises under 0.03 eV, or once they are under 0.35 eV/Å and two steps have gained under 0.03 eV.", "check_against_measurements": {"summary": "This method failed its comparison with measurements on such contacts. Against published electron barriers of 13 contacts on GaN and AlN, it was 1.16 eV off (root mean square), though studies of n-type and p-type layers differ by more than that among themselves. Within one study, the difference between two contacts was 1.00 eV off, which is worse than the 0.42 eV of predicting none. AlGaN₂, BN, most compounds and interface energies are unchecked. That comparison came before the search was made to favour stoichiometric faces, and a rerun of most of its cases was still worse than predicting none. The calculated gaps of GaN and AlN are 3.15 and 5.61 eV, against a measured 3.43 (Liu et al., MRS Proceedings) and 6.02 (Physical Review B 82, 075208, 2010). So these values are this method's, and aren't known to be a real contact's.", "properties": {}}, "notes": ["with one cell, the barrier is that of the arrangement found, and another search could give a different one", "every interface is clean and at 0 K; the search lets the outer 3 to 4 Å of each crystal mix, which for a reactive metal can take up most or all of the contact, as that may be only 11 Å thick", "the search is short and can miss the lowest arrangement, and the barriers have no image lowering or band bending", "the k-mesh is shifted to leave out the zone's centre, so states at a band's very edge aren't sampled; a negative barrier means that the Fermi level lies in the band, and its size is rough", "VASP supplied the band edges' small steps from the k-mesh to the true extrema, and the spin–orbit shift", "in choosing the cells, any more or less N than a stoichiometric face has was priced at whichever end of the semiconductor's range of chemical potentials favours it least"], "electron_barrier_eV": 3.2, "hole_barrier_eV": 2.58, "hse06_band_gap_eV": 5.78, "interface_energy_J_per_m2": 2.8, "interface_energy_with_no_reservoir_J_per_m2": 3.81, "values_are": "means over the cells", "cells_without_a_result": 0, "barrier_standard_error_eV": 0.27, "barrier_standard_error_is": "from the 0.27 eV by which such a contact's cells usually scatter", "chemical_potentials_against_the_elements_eV": {"B": -1.32, "N": -1.32, "Ti": -0.79, "Pd": -0.52}, "cells": [{"contact_face": "(111)", "contact_strains_percent": [2.3, -6.3], "area_angstrom2": 46.2, "formula": "B68N70Pd24Ti20", "electron_barrier_eV": 3.2, "hole_barrier_eV": 2.58, "interface_energy_J_per_m2": 2.8, "rough_electron_barriers_at_the_semiconductors_upper_and_lower_faces_from_the_field_in_its_middle_eV": [3.12, 3.28], "k_mesh": [4, 4, 1], "largest_force_eV_per_angstrom": 0.177, "relaxation_settled": true, "thickest_mixed_layer_angstrom": 0.0, "contact_atoms": 44, "contact_atoms_over_3.6_angstrom_from_the_semiconductors": 28, "structure_from_the_learned_potential": {"lattice_angstrom": [[-5.11, -3.613, 0.0], [2.555, -7.227, 0.0], [-2.081, -3.497, 33.02]], "species": ["Pd", "Pd", "Pd", "Pd", "Pd", "Pd", "Ti", "Ti", "Ti", "Ti", "N", "N", "N", "B", "B", "N", "N", "B", "B", "B", "N", "N", "B", "B", "N", "N", "N", "B", "B", "B", "N", "N", "B", "B", "N", "N", "N", "B", "B", "B", "B", "B", "N", "N", "N", "N", "N", "B", "B", "N", "N", "N", "N", "N", "B", "B", "B", "B", "B", "N", "N", "N", "N", "N", "B", "B", "B", "B", "B", "N", "N", "N", "N", "N", "B", "B", "B", "B", "B", "N", "N", "N", "N", "N", "B", "B", "B", "B", "B", "N", "N", "N", "N", "N", "B", "B", "B", "B", "B", "N", "N", "N", "N", "N", "B", "B", "B", "B", "B", "N", "B", "B", "N", "B", "N", "N", "N", "B", "B", "B", "B", "N", "B", "N", "N", "N", "B", "N", "B", "N", "B", "B", "B", "N", "N", "B", "N", "B", "N", "B", "B", "B", "B", "N", "N", "N", "N", "N", "Ti", "Ti", "Ti", "Ti", "Pd", "Pd", "Pd", "Pd", "Pd", "Pd", "Ti", "Ti", "Ti", "Ti", "Pd", "Pd", "Pd", "Pd", "Pd", "Pd", "Ti", "Ti", "Ti", "Ti", "Pd", "Pd", "Pd", "Pd", "Pd", "Pd", "Ti", "Ti", "Ti", "Ti"], "cartesian_positions_angstrom": [[2.105, -6.958, -12.216], [-0.294, -8.654, -11.95], [-4.191, -5.792, -11.838], [-1.398, -3.775, -11.55], [-2.742, -8.059, -10.825], [-0.065, -6.14, -10.747], [-3.844, -3.158, -10.209], [-0.976, -1.355, -10.117], [-2.595, -5.601, -9.868], [0.016, -3.929, -9.021], [-1.342, -2.611, -8.403], [1.237, -6.368, -8.303], [-3.706, -6.3, -8.305], [-2.545, -3.56, -8.286], [2.538, -7.18, -8.278], [-1.293, -9.955, -8.276], [-1.276, -6.363, -8.274], [-0.001, -7.062, -8.061], [-2.526, -7.132, -8.082], [-1.26, -1.814, -7.071], [-0.01, -8.145, -7.029], [0.007, -0.922, -7.044], [-3.822, -5.411, -7.032], [-1.275, -9.05, -7.027], [-2.556, -8.176, -7.027], [-2.54, -4.508, -7.022], [0.005, -4.566, -7.004], [1.26, -5.433, -7.005], [-1.269, -5.393, -6.957], [0.007, -3.612, -5.773], [-1.274, -2.709, -5.769], [-3.823, -6.322, -5.753], [-2.544, -3.609, -5.74], [2.568, -7.241, -5.742], [-1.272, -9.944, -5.749], [1.287, -6.344, -5.744], [-1.284, -6.335, -5.724], [-2.559, -7.225, -5.711], [-0.0, -7.229, -5.708], [-1.267, -1.81, -4.474], [-3.832, -5.421, -4.468], [-1.276, -9.037, -4.472], [-2.556, -4.517, -4.47], [-2.558, -8.137, -4.472], [0.004, -0.91, -4.475], [0.005, -8.142, -4.472], [0.001, -4.51, -4.478], [1.275, -5.42, -4.465], [-1.275, -5.411, -4.456], [-1.278, -6.323, -3.194], [-1.278, -2.71, -3.194], [1.278, -6.323, -3.194], [-3.832, -6.323, -3.194], [-1.278, -9.936, -3.194], [0.0, -3.613, -3.194], [0.0, 0.0, -3.194], [-2.555, -7.227, -3.194], [-2.555, -3.613, -3.194], [0.0, -7.227, -3.194], [0.0, -4.517, -1.916], [0.0, -0.903, -1.916], [-2.555, -8.13, -1.916], [-2.555, -4.517, -1.916], [0.0, -8.13, -1.916], [-3.832, -5.42, -1.916], [-1.278, -9.033, -1.916], [-1.278, -5.42, -1.916], [-1.278, -1.807, -1.916], [1.278, -5.42, -1.916], [-3.832, -6.323, -0.639], [-1.278, -9.936, -0.639], [-1.278, -6.323, -0.639], [-1.278, -2.71, -0.639], [1.278, -6.323, -0.639], [-2.555, -3.613, -0.639], [0.0, -7.227, -0.639], [0.0, -3.613, -0.639], [2.555, -7.227, -0.639], [-2.555, -7.227, -0.639], [-2.555, -4.517, 0.639], [0.0, -8.13, 0.639], [0.0, -4.517, 0.639], [0.0, -0.903, 0.639], [-2.555, -8.13, 0.639], [-1.278, -1.807, 0.639], [1.278, -5.42, 0.639], [-3.832, -5.42, 0.639], [-1.278, -9.033, 0.639], [-1.278, -5.42, 0.639], [-1.278, -2.71, 1.916], [1.278, -6.323, 1.916], [-3.832, -6.323, 1.916], [-1.278, -9.936, 1.916], [-1.278, -6.323, 1.916], [2.555, -7.227, 1.916], [-2.555, -7.227, 1.916], [-2.555, -3.613, 1.916], [0.0, -7.227, 1.916], [0.0, -3.613, 1.916], [0.0, -0.903, 3.194], [-2.555, -8.13, 3.194], [-2.555, -4.517, 3.194], [0.0, -8.13, 3.194], [0.0, -4.517, 3.194], [-1.278, -9.033, 3.194], [-1.278, -5.42, 3.194], [-1.278, -1.807, 3.194], [1.278, -5.42, 3.194], [-3.832, -5.42, 3.194], [-1.285, -9.947, 4.46], [-2.565, -10.839, 4.455], [-2.556, -3.615, 4.458], [-1.282, -2.72, 4.467], [0.006, -7.222, 4.467], [1.278, -6.317, 4.476], [-1.281, -6.332, 4.479], [-3.837, -6.334, 4.48], [-2.56, -7.232, 4.477], [-0.004, -3.621, 4.47], [-1.292, -9.031, 5.706], [-3.831, -5.412, 5.721], [-0.017, -8.142, 5.738], [-1.285, -1.81, 5.721], [-0.003, -0.914, 5.736], [-2.551, -4.523, 5.735], [-2.564, -8.137, 5.752], [-1.276, -5.417, 5.736], [-0.005, -4.519, 5.758], [1.272, -5.431, 5.778], [-3.844, -2.746, 6.983], [-2.558, -3.607, 6.98], [2.528, -7.229, 6.992], [0.002, -7.224, 6.996], [-1.288, -2.717, 7.008], [1.269, -6.387, 7.016], [-2.549, -7.235, 7.038], [-1.286, -6.327, 7.035], [-0.01, -3.602, 7.045], [-3.829, -6.334, 7.064], [-3.835, -5.262, 8.113], [-1.24, -9.002, 8.137], [-1.306, -5.289, 8.213], [-1.283, -1.789, 8.258], [0.01, -8.155, 8.286], [-2.44, -8.118, 8.29], [-0.084, -4.477, 8.287], [-0.005, -0.946, 8.296], [-2.592, -4.502, 8.318], [1.193, -5.631, 8.99], [-1.326, -7.744, 9.924], [-2.516, -3.038, 10.01], [-0.283, -1.214, 10.313], [-3.801, -7.055, 10.781], [-1.086, -5.308, 10.741], [-2.463, -9.572, 11.425], [0.335, -7.518, 11.852], [-3.434, -4.568, 11.997], [-0.968, -2.845, 12.209], [-2.125, -6.813, 12.758], [0.571, -5.033, 12.856], [-3.171, -2.261, 13.429], [-0.396, -0.519, 13.626], [-1.682, -4.66, 14.169], [-4.132, -6.342, 14.26], [-0.224, -7.0, 14.662], [-2.73, -8.66, 15.02], [-1.458, -2.13, 15.402], [-3.865, -3.797, 15.602], [0.042, -4.412, 16.107], [-2.381, -6.175, 16.212], [1.523, -7.031, 16.817], [-0.882, -8.786, 16.946], [0.454, -2.17, 17.419], [-1.958, -3.836, 17.622], [-3.233, -8.123, 18.087], [-0.607, -6.194, 18.374], [-4.401, -3.25, 18.734], [-1.682, -1.32, 18.941], [-3.002, -5.48, 19.386], [-0.288, -3.681, 19.583], [-1.362, -8.198, 20.182], [1.292, -6.347, 20.289]]}, "structure_relaxed_in_r2scan": {"lattice_angstrom": [[-5.11, -3.613, 0.0], [2.555, -7.227, 0.0], [-2.007, -3.555, 33.041]], "species": ["Pd", "Pd", "Pd", "Pd", "Pd", "Pd", "Ti", "Ti", "Ti", "Ti", "N", "N", "N", "B", "B", "N", "N", "B", "B", "B", "N", "N", "B", "B", "N", "N", "N", "B", "B", "B", "N", "N", "B", "B", "N", "N", "N", "B", "B", "B", "B", "B", "N", "N", "N", "N", "N", "B", "B", "N", "N", "N", "N", "N", "B", "B", "B", "B", "B", "N", "N", "N", "N", "N", "B", "B", "B", "B", "B", "N", "N", "N", "N", "N", "B", "B", "B", "B", "B", "N", "N", "N", "N", "N", "B", "B", "B", "B", "B", "N", "N", "N", "N", "N", "B", "B", "B", "B", "B", "N", "N", "N", "N", "N", "B", "B", "B", "B", "B", "N", "B", "B", "N", "B", "N", "N", "N", "B", "B", "B", "B", "N", "B", "N", "N", "N", "B", "N", "B", "N", "B", "B", "B", "N", "N", "B", "N", "B", "N", "B", "B", "B", "B", "N", "N", "N", "N", "N", "Ti", "Ti", "Ti", "Ti", "Pd", "Pd", "Pd", "Pd", "Pd", "Pd", "Ti", "Ti", "Ti", "Ti", "Pd", "Pd", "Pd", "Pd", "Pd", "Pd", "Ti", "Ti", "Ti", "Ti", "Pd", "Pd", "Pd", "Pd", "Pd", "Pd", "Ti", "Ti", "Ti", "Ti"], "cartesian_positions_angstrom": [[2.133, -6.944, -12.19], [-0.249, -8.63, -11.995], [-4.174, -5.766, -11.799], [-1.382, -3.745, -11.565], [-2.699, -8.061, -10.768], [-0.09, -6.101, -10.79], [-3.864, -3.041, -10.21], [-0.98, -1.389, -10.048], [-2.621, -5.567, -9.862], [0.072, -3.967, -9.02], [-1.344, -2.586, -8.404], [1.223, -6.37, -8.307], [-3.704, -6.275, -8.297], [-2.543, -3.539, -8.312], [2.544, -7.164, -8.273], [-1.305, -9.935, -8.27], [-1.274, -6.339, -8.253], [-0.014, -7.049, -8.056], [-2.534, -7.145, -8.143], [-1.257, -1.805, -7.08], [-0.013, -8.13, -7.029], [0.007, -0.908, -7.047], [-3.821, -5.4, -7.05], [-1.284, -9.034, -7.044], [-2.564, -8.158, -7.033], [-2.539, -4.491, -7.025], [0.001, -4.553, -7.0], [1.253, -5.42, -7.008], [-1.277, -5.38, -6.986], [0.004, -3.608, -5.777], [-1.274, -2.705, -5.77], [-3.825, -6.318, -5.756], [-2.549, -3.6, -5.754], [2.561, -7.228, -5.752], [-1.275, -9.933, -5.748], [1.279, -6.335, -5.733], [-1.286, -6.322, -5.724], [-2.558, -7.218, -5.728], [-0.006, -7.219, -5.715], [-1.271, -1.81, -4.482], [-3.832, -5.419, -4.474], [-1.279, -9.038, -4.473], [-2.554, -4.512, -4.469], [-2.558, -8.131, -4.47], [0.003, -0.904, -4.475], [-0.0, -8.133, -4.47], [0.001, -4.515, -4.468], [1.276, -5.419, -4.465], [-1.28, -5.413, -4.46], [-1.278, -6.323, -3.194], [-1.278, -2.71, -3.194], [1.278, -6.323, -3.194], [-3.832, -6.323, -3.194], [-1.278, -9.936, -3.194], [0.0, -3.613, -3.194], [0.0, 0.0, -3.194], [-2.555, -7.227, -3.194], [-2.555, -3.613, -3.194], [0.0, -7.227, -3.194], [0.0, -4.517, -1.916], [0.0, -0.903, -1.916], [-2.555, -8.13, -1.916], [-2.555, -4.517, -1.916], [0.0, -8.13, -1.916], [-3.832, -5.42, -1.916], [-1.278, -9.033, -1.916], [-1.278, -5.42, -1.916], [-1.278, -1.807, -1.916], [1.278, -5.42, -1.916], [-3.832, -6.323, -0.639], [-1.278, -9.936, -0.639], [-1.278, -6.323, -0.639], [-1.278, -2.71, -0.639], [1.278, -6.323, -0.639], [-2.555, -3.613, -0.639], [0.0, -7.227, -0.639], [0.0, -3.613, -0.639], [2.555, -7.227, -0.639], [-2.555, -7.227, -0.639], [-2.555, -4.517, 0.639], [0.0, -8.13, 0.639], [0.0, -4.517, 0.639], [0.0, -0.903, 0.639], [-2.555, -8.13, 0.639], [-1.278, -1.807, 0.639], [1.278, -5.42, 0.639], [-3.832, -5.42, 0.639], [-1.278, -9.033, 0.639], [-1.278, -5.42, 0.639], [-1.278, -2.71, 1.916], [1.278, -6.323, 1.916], [-3.832, -6.323, 1.916], [-1.278, -9.936, 1.916], [-1.278, -6.323, 1.916], [2.555, -7.227, 1.916], [-2.555, -7.227, 1.916], [-2.555, -3.613, 1.916], [0.0, -7.227, 1.916], [0.0, -3.613, 1.916], [0.0, -0.903, 3.194], [-2.555, -8.13, 3.194], [-2.555, -4.517, 3.194], [0.0, -8.13, 3.194], [0.0, -4.517, 3.194], [-1.278, -9.033, 3.194], [-1.278, -5.42, 3.194], [-1.278, -1.807, 3.194], [1.278, -5.42, 3.194], [-3.832, -5.42, 3.194], [-1.283, -9.935, 4.467], [-2.561, -10.838, 4.467], [-2.554, -3.611, 4.464], [-1.278, -2.71, 4.471], [-0.002, -7.223, 4.468], [1.275, -6.323, 4.47], [-1.276, -6.32, 4.475], [-3.828, -6.321, 4.475], [-2.554, -7.227, 4.474], [0.005, -3.615, 4.474], [-1.287, -9.02, 5.723], [-3.829, -5.409, 5.729], [-0.014, -8.129, 5.737], [-1.29, -1.802, 5.741], [-0.002, -0.913, 5.743], [-2.549, -4.518, 5.739], [-2.558, -8.123, 5.758], [-1.263, -5.413, 5.76], [0.008, -4.508, 5.755], [1.276, -5.425, 5.783], [-3.84, -2.736, 7.004], [-2.549, -3.606, 7.008], [2.531, -7.219, 7.012], [0.0, -7.21, 7.016], [-1.286, -2.71, 7.013], [1.28, -6.376, 7.028], [-2.532, -7.211, 7.061], [-1.271, -6.306, 7.045], [0.002, -3.596, 7.05], [-3.818, -6.316, 7.054], [-3.819, -5.253, 8.105], [-1.274, -8.979, 8.129], [-1.269, -5.306, 8.336], [-1.286, -1.788, 8.269], [-0.003, -8.178, 8.287], [-2.439, -8.089, 8.298], [-0.073, -4.435, 8.273], [-0.01, -0.957, 8.307], [-2.586, -4.49, 8.309], [1.162, -5.585, 9.011], [-1.297, -7.628, 9.913], [-2.407, -3.147, 10.004], [-0.149, -1.23, 10.309], [-3.692, -7.079, 10.872], [-1.052, -5.305, 10.84], [-2.386, -9.597, 11.427], [0.391, -7.574, 11.811], [-3.39, -4.565, 12.102], [-0.893, -2.817, 12.231], [-2.009, -6.822, 12.805], [0.666, -5.088, 12.842], [-3.073, -2.275, 13.464], [-0.344, -0.525, 13.634], [-1.541, -4.677, 14.224], [-4.057, -6.401, 14.277], [-0.146, -7.047, 14.687], [-2.618, -8.7, 14.945], [-1.344, -2.111, 15.463], [-3.811, -3.829, 15.583], [0.192, -4.442, 16.164], [-2.29, -6.221, 16.23], [1.613, -7.04, 16.861], [-0.84, -8.823, 16.952], [0.572, -2.213, 17.484], [-1.89, -3.905, 17.597], [-3.163, -8.155, 18.23], [-0.509, -6.208, 18.392], [-4.3, -3.256, 18.772], [-1.631, -1.36, 18.937], [-2.885, -5.516, 19.429], [-0.223, -3.71, 19.619], [-1.27, -8.222, 20.241], [1.356, -6.406, 20.332]]}}], "notes_on_the_results": {"notes": ["the search could add or remove atoms at the chemical potentials given, as if from a reservoir, and the interface energy includes what that gained; had the two crystals been their only source, with pure elements left over, the same cells would give 3.81 J/m², or less if those elements reacted in turn"]}, "run_times": ["structure search with the learned potential PET-MAD (182 atoms): 665 s on 16 vCPUs (Intel Xeon).", "r²SCAN relaxation in our DFT code (182 atoms): 727 s on 16 vCPUs (Intel Xeon).", "r²SCAN single point in our DFT code (182 atoms): 395 s on 16 vCPUs (AMD EPYC)."]}